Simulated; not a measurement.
{"property": "capture of carriers at a defect's level", "host": "monoclinic HfO₂", "formula": "HfO2", "space_group": "P2_1/c", "defect": "Mg on a site of Hf next to N on a site of O", "symbol": "Mg_Hf–N_O", "level": "(+3/+2)", "lies_on": "site 2 of O's 2 kinds (3 Hf at a mean 2.08 Å in the crystal)", "method": "Every value is calculated by DFT, and not measured, in our plane-wave PAW DFT code. Each is under its method's name: the screened hybrid HSE06; DD-r²SCAN, which is r²SCAN with a share of 1/ε∞ = 0.22 of unscreened exact exchange; the middle-range hybrid HISS; or plain r²SCAN, whose gap is too narrow. The cell has 144 sites, on r²SCAN's lattice, with one mean-value k-point and smooth cutoffs centred on 510 eV (HSE06 and HISS) and 540 eV (DD-r²SCAN and r²SCAN). Each charge's start came from a search of many sites, shapes and spins in r²SCAN and HSE06, on an earlier build. HSE06 relaxed those starts. To find two states that a downhill path joins, one charge's structure is then given the other charge and relaxed. Each method relaxed both states at those spins, and followed each along the line through the minima, with closed shells kept unpolarised. Lower electronic states were searched for at both minima's structures, and not at the other points. The points take a looser SCF tolerance than the default, which moved a test's energy by under 0.2 meV. Where the carrier leaves its orbital on the defect, the difference of the two curves is extended as a straight line. Levels have Kumagai and Oba's correction (Phys. Rev. B 89, 195205), and count from that method's own band edges. The ions beyond the cell are added, as a second vibration that a point charge displaces, to the relaxation energies, Huang–Rhys factors, light, barriers and cross-sections. Cross-sections follow Alkauskas, Yan and Van de Walle (Phys. Rev. B 90, 075202), on each method's anharmonic curves. All take HSE06's electron–phonon coupling with the bands within 26 meV of the edge, uncorrected for the cell's charge, and a point charge's Sommerfeld factor at HSE06's harmonic mean mass. That analysis is by our own code. There is no spin–orbit coupling, dispersion term, vibrational entropy or narrowing of the gap by vibrations.", "lab_check": {"result": "This kind missed most of the marks that were set before it was compared with measurements. Only its levels passed. The figures are HSE06's, mostly for Si, Ge and GaN, and no gate oxide or silicon nitride was checked.", "levels": "Passed in HSE06 and DD-r²SCAN, and missed in the other two. 55 of 57 were found, and missed by 0.13 eV on average (10% of the gap), and by up to 0.67. DD-r²SCAN's missed by 0.13, HISS's by 0.18 and r²SCAN's by 0.28. Differences within a host missed by 0.14 eV, which is 90% of their mean size, though those over 0.2 eV had the right sign in 93% of pairs. The only three in oxides (Ga₂O₃ and ZnO) were all about 0.4 eV too shallow (34 to 71% of their depth). HSE06's gaps of GaN and AlN are 8% too narrow, and the other hybrids' 5 to 16% too wide. Oxides' gaps may be further off.", "relaxation_energies": "Missed. 20 were too large by 0.17 eV on average (53% of the measured mean), as an offset and not a factor, and the other hybrids' were larger still. In GaN about 0.07 eV of that comes from how the measured ones are defined. Changes within a host were good to 28%, and those over 0.1 eV had the right sign in 96% of pairs. Ten phonon energies were 37% too low, largely as they leave out the ions beyond the cell.", "light": "Missed. All 16 energies were too low, by 0.45 eV on average (17%; DD-r²SCAN's missed by 12% and HISS's by 11%) and by up to 1.3 in ZnO, though changes over 0.2 eV within a host all had the right sign. Ten widths in GaN were within 11% on average, but their order was unreliable.", "cross_sections": "Missed badly. 30 of 44 got a value. The 16 that release under three times their relaxation energy were off by a median factor of 10, and by up to 10⁵. The other 14 were off by a median factor of about 6,000, and by up to 10¹⁰ or more, nearly all too low, as were all 7 at attractive centres.", "barriers": "Missed. The cross-sections' own had a value for only 11, which missed by 0.02 eV on average, or as much as their size. Of the 16 classical barriers on the curves, 8 were under 0.1 eV, and the rest were 0.12 to 2.3 eV. So a high barrier or a small cross-section here doesn't show that the real capture is slow."}, "known_error": "A random sample, of 69 levels of 25 defects, was repeated in HSE06 in a cell about twice as large, at one k-point. In gaps over 2 eV the levels moved by 0.3% of the gap on average, the relaxation energies by 1.5% of their mean and the barriers by 5% of theirs. In narrower gaps those were 1.3%, 7% and 27%, the last mostly in a few cases. Cross-sections typically moved under twofold, but at worst by over 10⁵ (in Ge). By the later, fuller set of those repeats, about one in nine distances between the minima, and one in seven Huang–Rhys factors, moved by 10% or more. Searching 26 crossings in all coordinates changed their barriers by about 20% of their mean, and lowered 5 by over 0.1 eV. In a small cell, VASP's HSE06 repeated 172 sums of the two relaxation energies to 0.3% of their mean in the wider gaps, and to 0.5% in the narrower. In one more it ended in another electronic state, and was 55% higher. A barrier that rests on an extended curve is rough. Searching 61 defects again, with three times the random moves, found a lower state at 7 of their 183 stable charges (4%).", "definitions": "Q is the mass-weighted distance along the straight line from the higher charge's minimum (x = 0) to the lower's (x = 1). A charge's relaxation energy is its energy at the other's structure above its own minimum. Its phonon energy is from the cell's curvature along Q about that minimum, and its Huang–Rhys factor counts the phonons in its relaxation. A barrier on the curves is the least classical energy at which the two states meet, with the carrier at its band's edge. Tunnelling or a crossing off the line can make a real activation energy far lower, and a repulsive centre's field adds to it. Marcus's is (released − λ)²/4λ, for the mean relaxation energy λ, where the two are within twofold. A capture is inverted if it releases more than the final charge's relaxation energy. Light's energies are vertical ones, between the level and that band's edge. They're given where they lie in the gap and both charges keep the carrier on the defect, and don't show that it glows. A width is at half height, for a Gaussian. It takes one vibration along the line for all those in the cell, and so is narrower than they would give wherever soft and stiff ones both take part. A cross-section is for direct capture by many phonons alone, into one final structure, and is the coefficient over √(3kT/m), with the density-of-states mass. It leaves out capture through excited or hydrogen-like states, other vibrations, Auger capture and light, so a real one can be far larger. The carrier is taken to be in its band, though many oxides trap holes by themselves. A host's atom between the sites, with an empty site beside it, has sometimes just swung aside by about 1 Å, with its bonds whole. A small v is a vacancy.", "notes_with_values_in_HSE06_unless_they_name_another_method": ["In this host HSE06 traps a hole with no defect, about 0.11 eV from its band's edge. So a defect binds one only by as much as its level is deeper than that.", "Some of these results are doubtful; see the notes after them."], "band_gap_eV": {"HSE06": 5.72, "DD-r²SCAN": 6.58, "HISS": 6.58, "r²SCAN": 4.59}, "level_above_valence_band_eV": {"HSE06": 1.06, "DD-r²SCAN": 1.34, "HISS": 1.45, "r²SCAN": 0.27}, "distance_between_the_minima_u½Å": {"HSE06": 3.56, "DD-r²SCAN": 3.51, "HISS": 3.46, "r²SCAN": 3.6}, "longest_move_of_an_atom_Å": {"HSE06": 0.42, "DD-r²SCAN": 0.41, "HISS": 0.37, "r²SCAN": 0.5}, "part_of_each_relaxation_energy_from_ions_beyond_the_cell_eV": 0.28, "states": [{"charge": 3, "net_spin_μB": 0, "structure_in_HSE06": "One Mg lies between the sites, with 5 O at 1.93 to 2.32 Å, 1 N at 2.05 Å and 1 Hf at 2.79 Å. One N lies between the sites, with 2 O at 1.22 to 1.25 Å and 1 Mg at 2.05 Å. A 7-fold site of Hf is empty, 1.11 Å from the Mg and 1.04 Å from the N. A 3-fold site of O is empty, 2.98 Å from the Mg and 2.03 Å from the N. The two empty sites are 2.05 Å apart. Those two atoms are 2.05 Å apart.", "relaxation_energy_eV": {"HSE06": 1.68, "DD-r²SCAN": 1.74, "HISS": 1.85, "r²SCAN": 1.18}, "phonon_energy_meV": {"HSE06": 33, "DD-r²SCAN": 33, "HISS": 33, "r²SCAN": 35}, "Huang_Rhys_factor": {"HSE06": 46.0, "DD-r²SCAN": 47.0, "HISS": 51.0, "r²SCAN": 29.0}}, {"charge": 2, "net_spin_μB": 1, "structure_in_HSE06": "One Mg lies 0.83 Å from a 7-fold site of Hf, with 4 O at 1.92 to 2.01 Å and 1 N at 2.03 Å. One N lies between the sites, with 2 O at 1.30 to 1.35 Å, 1 Mg at 2.03 Å and 1 Hf at 2.61 Å. A 3-fold site of O is empty, 2.71 Å from the Mg and 1.66 Å from the N. Those two atoms are 2.03 Å apart.", "relaxation_energy_eV": {"HSE06": 1.72, "DD-r²SCAN": 1.77, "HISS": 1.81, "r²SCAN": 1.6}, "phonon_energy_meV": {"HSE06": 40, "DD-r²SCAN": 41, "HISS": 41, "r²SCAN": 40}, "Huang_Rhys_factor": {"HSE06": 39.0, "DD-r²SCAN": 40.0, "HISS": 40.0, "r²SCAN": 36.0}}], "electron_capture": {"reaction": "Mg_Hf–N_O(+3) + e⁻ → Mg_Hf–N_O(+2)", "centre": "attractive", "energy_released_eV": {"HSE06": 4.66, "DD-r²SCAN": 5.24, "HISS": 5.12, "r²SCAN": 4.31}, "barrier_on_the_curves_eV": {"HSE06": "not found, as the level stops moving", "DD-r²SCAN": "not found, as the level stops moving", "HISS": "not found, as the level stops moving", "r²SCAN": "not found, as the level stops moving"}, "Marcus's_barrier_eV": {"HSE06": 1.3, "DD-r²SCAN": 1.74, "HISS": 1.48, "r²SCAN": 1.53}, "emitted_light_eV": {"HSE06": 2.95, "DD-r²SCAN": 3.48, "HISS": 3.31, "r²SCAN": 2.71}, "its_width_at_0_K_eV": {"HSE06": 0.48, "DD-r²SCAN": 0.49, "HISS": 0.51, "r²SCAN": 0.45}, "no_cross_section": "The curves give none."}, "hole_capture": {"reaction": "Mg_Hf–N_O(+2) + h⁺ → Mg_Hf–N_O(+3)", "centre": "repulsive", "energy_released_eV": {"HSE06": 1.06, "DD-r²SCAN": 1.34, "HISS": 1.45, "r²SCAN": 0.27}, "barrier_rests_on_an_extended_curve_in": "r²SCAN", "barrier_on_the_curves_eV": {"HSE06": 0.08, "DD-r²SCAN": 0.03, "HISS": 0.03}, "Marcus's_barrier_eV": {"HSE06": 0.06, "DD-r²SCAN": 0.02, "HISS": 0.02, "r²SCAN": 0.23}, "absorbed_light_that_frees_the_carrier_eV": {"HSE06": 2.77, "DD-r²SCAN": 3.1, "HISS": 3.26, "r²SCAN": 1.87}, "doubts_on_the_cross_section": "In HSE06, DD-r²SCAN and HISS the curves cross close to the minimum at which the coupling was taken, where a coupling that is linear in the move vanishes, so the cross-section may be off tenfold or more, mostly by being too small. A point charge overstates the repulsion of so heavy or weakly screened a carrier.", "direct_multiphonon_cross_section_at_300_K_cm²": {"HSE06": 6.6e-21, "DD-r²SCAN": 1.3e-20, "HISS": 1.2e-20, "r²SCAN": 5.1e-24}, "its_range_among_the_hybrids_in_decades": 0.3, "in_HSE06": {"coupling_eV_per_u½Å": 0.1, "coupling_taken_at": "Mg_Hf–N_O(+2)", "Sommerfeld_factor_at_300_K": 6.9e-06, "coefficient_at_300_K_cm³_per_s": 4.3e-14, "cross_section_cm²": {"150 K": 6.7e-23, "450 K": 6.3e-20}, "its_activation_energy_near_300_K_eV": 0.16}}, "agreement_between_methods": {"the_level_lies": {"in the gap's lower half": "HSE06, DD-r²SCAN, HISS and r²SCAN"}, "the_electron's_capture_is": {"inverted": "HSE06, DD-r²SCAN, HISS and r²SCAN"}, "the_hole's_capture_is": {"not inverted": "HSE06, DD-r²SCAN, HISS and r²SCAN"}, "range_of_λ_among_the_hybrids_as_percent_of_its_mean": 7}, "atoms_in_HSE06": {"orbital_that_takes_the_carrier": "By Löwdin's projections at x = 0.5 and one k-point, which can make like atoms differ, it has 47% on N1 (mostly p), 22% on O1 (mostly p) and 14% on O2 (mostly p), and 2% on the half of the atoms that is furthest from the defect.", "bonds_and_near_distances_that_change_most_Å_from_+3_to_+2": ["Hf2–N1 3.050 → 2.614", "O8–Mg1 2.316 → 2.697", "Hf4–O2 2.473 → 2.263", "Hf5–N1 3.174 → 3.064", "Hf3–Mg1 2.791 → 2.899", "O2–N1 1.253 → 1.352"], "columns": "atom | place at x = 0, in Å from the defect's middle | move to x = 1, in Å | moments at x = 0 and 1, in μB | Bader charges likewise", "nearest_atoms": ["Mg1 | -1.43 -0.04 -0.25 | 0.29 0.00 0.03 | 0.00 0.03 | 1.73 1.74", "N1 | 0.38 0.83 0.18 | 0.34 -0.24 0.07 | 0.00 0.49 | 0.53 0.12", "O1 | 0.99 1.47 -0.66 | -0.02 0.08 0.06 | 0.00 0.21 | -0.66 -0.81", "O2 | 0.72 1.01 1.37 | -0.04 0.04 0.15 | 0.00 0.14 | -0.74 -0.86", "O3 | -1.11 -1.40 -1.57 | 0.00 -0.01 0.00 | 0.00 0.00 | -1.44 -1.45", "O4 | -1.97 1.36 1.02 | 0.02 -0.05 -0.04 | 0.00 0.00 | -1.45 -1.46", "O5 | -1.51 -1.45 1.15 | 0.00 -0.01 -0.02 | 0.00 0.00 | -1.43 -1.44", "O6 | -1.51 1.24 -1.78 | 0.02 -0.03 0.02 | 0.00 0.00 | -1.45 -1.45", "O7 | 3.41 -1.41 0.97 | 0.01 0.01 0.01 | 0.00 0.01 | -1.41 -1.42", "Hf1 | 2.67 -2.63 -0.66 | -0.01 0.02 0.01 | 0.00 0.00 | 2.75 2.75", "O8 | -3.58 -0.81 0.09 | -0.09 -0.07 0.05 | 0.00 0.00 | -1.41 -1.38", "Hf2 | 2.31 -0.30 2.25 | -0.07 0.04 -0.05 | 0.00 0.04 | 2.73 2.73", "O9 | 1.74 -1.64 -2.23 | 0.01 -0.03 -0.03 | 0.00 0.00 | -1.37 -1.37", "O10 | 0.93 -1.64 2.70 | -0.01 -0.03 0.00 | 0.00 0.00 | -1.36 -1.37", "Hf3 | -2.60 -2.55 -0.56 | -0.01 0.03 0.01 | 0.00 0.00 | 2.77 2.77", "Hf4 | -0.91 2.42 2.59 | 0.06 -0.04 -0.06 | 0.00 0.02 | 2.77 2.79", "Hf5 | 2.75 2.83 -0.49 | -0.05 -0.01 0.01 | 0.00 0.02 | 2.75 2.76"]}, "curves_in_HSE06": {"columns": "x | Q in u½Å | the cell's energy in eV above its own minimum, of Mg_Hf–N_O(+3) | of Mg_Hf–N_O(+2). Brackets mark a point that the curve leaves out, as one charge's electrons are changing their state there or before it, and a dash one that wasn't obtained.", "points": ["-1.02 | -3.64 | 2.619 | (4.331)", "-0.79 | -2.81 | 1.430 | 3.301", "-0.56 | -1.98 | 0.640 | 2.578", "-0.31 | -1.11 | 0.181 | 2.031", "0.00 | 0.00 | 0.000 | 1.433", "0.25 | 0.89 | 0.092 | 0.954", "0.50 | 1.78 | 0.354 | 0.495", "0.75 | 2.67 | 0.789 | 0.141", "1.00 | 3.56 | 1.394 | 0.000", "1.26 | 4.47 | (2.099) | 0.176", "1.47 | 5.22 | (2.735) | 0.609", "1.70 | 6.06 | (3.512) | 1.392", "1.96 | 6.98 | – | 2.567"]}, "host_crystal": {"primitive_cell_Å": ["5.1136 0.0000 -0.0068", "0.0000 5.1816 0.0000", "-0.8647 0.0000 5.2237"], "supercell_matrix": [[-1, 2, -1], [1, 2, 1], [2, -1, -1]], "nearest_image_Å": 12.4, "means_over_directions_in_r²SCAN": {"optical_permittivity": 4.55, "static_permittivity": 17.6, "mean_longitudinal_optical_phonon_meV": 83}, "masses_of_one_band_and_valley_in_HSE06": {"electron": {"density_of_states": 1.6, "harmonic_mean": 1.3}, "hole": {"density_of_states": 3.1, "harmonic_mean": 2.7}}}, "notes_on_the_results": {"notes_with_values_in_HSE06_unless_they_name_another_method": ["This Mg_Hf–N_O(+3) lies 0.09 eV above the lowest that was found at that charge, and so is metastable. The level between the two charges' lowest states is at 1.15 eV from the valence band's edge.", "In Mg_Hf–N_O(+3), Mg has left its site.", "In Mg_Hf–N_O(+3), N has left its site.", "At the other charge's structure Mg_Hf–N_O(+3) has a lower electronic state than the one whose values are given: by 0.17 eV in r²SCAN (net spin 0 μB).", "In Mg_Hf–N_O(+2), N has left its site.", "In HSE06, DD-r²SCAN, HISS and r²SCAN the level stops moving along the line before it reaches the conduction band. An excited state, which an extended curve may follow, or other motions could still take it there, so this doesn't show that electrons are captured slowly.", "In r²SCAN the relaxation energy of Mg_Hf–N_O(+3) is from a calculated point that the curves leave out, where the carrier has partly spread. The extended curve passes above it, at 1.44 eV, since the spreading lowers that point and the extension can overshoot, so the hole's barrier is rough.", "In r²SCAN the curves leave out one or more points at or between the minima, from where the energy or slope breaks from their trend, so barriers beyond that are less sure."]}, "run_times": ["HSE06 relaxation and search for lower electronic states in our DFT code, 4 runs (144 atoms): 29 to 41 s each on one H100.", "HSE06 in our DFT code: both charges' relaxations, the points of both curves, and the searches for lower electronic states (144 atoms): 263 s on one H100.", "HSE06 relaxation of the perfect supercell, and band edges in the primitive cell, in our DFT code (144 atoms): 19 s on one H200.", "HSE06 electron–phonon couplings with the band edges in our DFT code (144 atoms): 153 s on one H100.", "DD-r²SCAN in our DFT code: both charges' relaxations, the points of both curves, and the searches for lower electronic states (144 atoms): 382 s on one H100.", "DD-r²SCAN relaxation of the perfect supercell, and band edges in the primitive cell, in our DFT code (144 atoms): 17 s on one H200.", "HISS in our DFT code: both charges' relaxations, the points of both curves, and the searches for lower electronic states (144 atoms): 534 s on one H100.", "HISS relaxation of the perfect supercell, and band edges in the primitive cell, in our DFT code (144 atoms): 49 s on one H200.", "r²SCAN in our DFT code: both charges' relaxations, the points of both curves, and the searches for lower electronic states (144 atoms): 1,567 s on 32 vCPUs (Intel Xeon 6975P-C).", "r²SCAN relaxation of the perfect supercell, and band edges in the primitive cell, in our DFT code (144 atoms): 20 s on 32 vCPUs (AMD EPYC)."]}